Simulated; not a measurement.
{"material": "amorphous As₃₇Ge₂₀Se₂₉.₂Te₁₃.₈", "family": "chalcogenide glasses", "design": {"Ge": 20, "As": 37, "Sb": 0, "Si": 0, "Ga": 0, "chalcogens": {"Se": 68, "Te": 32}}, "nominal_atomic_percent": {"As": 37, "Ge": 20, "Se": 29.24, "Te": 13.76}, "method": "A learned potential (a NEP fitted to r²SCAN-D3) cooled 16 melts of about 400 atoms from 1400 K at 0.5 K/ps in LAMMPS. The melts were cooled under 0.1 GPa, which was then released. The densities and neighbours are the potential's, at 300 K, over the 16 that stayed amorphous. The mean coordination counts an atom's neighbours, which lie within 1.18 times the sum of the covalent radii. The neighbours are counted in the same way. The rest are means over small cells, which the potential quenched faster. r²SCAN-D3 in the DFT code relaxed the atoms without spin, in a cell whose volume the potential had set, and HSE06 was run on the result. A gap lies between a cell's highest filled and lowest empty levels at Γ. The gap without tail states leaves about four orbitals per hundred atoms out of each band. The formation energy is from the elements' crystals, with no correction. The quench is many orders of magnitude faster than any real melt's, and the glass has no hydrogen or pores, so a deposited film may be denser or lighter. This composition may crystallise or unmix when it is really melted. In tests r²SCAN-D3 lowered the potential's resting cells by 20 to 75 meV/atom, so the potential's structures are approximate.", "check_against_measurements": {"summary": "This method's density was compared with 44 bulk chalcogenide glasses. It was 5% low on average and 12% low at worst, and a change between any two was off by 4.4% (root mean square). Between like glasses of one series it did no better than keeping the volume of an atom constant. The error follows the composition, for a reason that is unchecked. Ge–As–Se glasses with at most 25% Ge and at least 60% Se were 6 to 10% too light and GeS₂ 12%, while selenides with 33 to 40% Ge were within 2%, glasses with Ga within about 3%, and tellurides 0 to 5% too light. The number density is the same quantity over the known mean mass, so it has the same errors. No deposited film was compared, and nor was any gap, formation energy or coordination number.", "properties": {"density": {"bar": "met", "least_change_taken_as_resolved": "13%"}, "number density": {"bar": "met", "least_change_taken_as_resolved": "13%"}}}, "density_g_per_cm3": {"mean": 4.61, "standard_error": 0.01}, "atoms_per_nm3": {"mean": 33.493, "standard_error": 0.071}, "mean_coordination": {"mean": 2.803, "standard_error": 0.004}, "formation_energy_ev_per_atom": {"mean": -0.007, "standard_error": 0.001}, "r2scan_gap_ev": {"mean": 0.533, "standard_error": 0.083}, "r2scan_gap_without_tail_states_ev": {"mean": 1.311, "standard_error": 0.036}, "hse06_gap_ev": {"mean": 0.816, "standard_error": 0.104}, "hse06_gap_without_tail_states_ev": {"mean": 1.712, "standard_error": 0.037}, "each_glass_density_g_per_cm3": [4.625, 4.568, 4.622, 4.618, 4.632, 4.68, 4.62, 4.58, 4.643, 4.559, 4.609, 4.66, 4.532, 4.608, 4.637, 4.571], "neighbours": {"As": {"As": {"number": 1.597, "distance_angstrom": 2.51}, "Ge": {"number": 0.556, "distance_angstrom": 2.497}, "Se": {"number": 0.508, "distance_angstrom": 2.43}, "Te": {"number": 0.385, "distance_angstrom": 2.662}}, "Ge": {"As": {"number": 1.029, "distance_angstrom": 2.497}, "Ge": {"number": 0.183, "distance_angstrom": 2.524}, "Se": {"number": 2.028, "distance_angstrom": 2.413}, "Te": {"number": 0.666, "distance_angstrom": 2.666}}, "Se": {"As": {"number": 0.643, "distance_angstrom": 2.43}, "Ge": {"number": 1.387, "distance_angstrom": 2.413}, "Se": {"number": 0.001, "distance_angstrom": 2.368}, "Te": {"number": 0.017, "distance_angstrom": 2.644}}, "Te": {"As": {"number": 1.036, "distance_angstrom": 2.662}, "Ge": {"number": 0.969, "distance_angstrom": 2.666}, "Se": {"number": 0.035, "distance_angstrom": 2.644}, "Te": {"number": 0.107, "distance_angstrom": 2.835}}}, "small_cells": {"asked": 6, "relaxed": 6, "with_hse06": 6, "whose_relaxation_ended_early": 0, "with_crystalline_order": 0}, "run_times": ["a learned potential's quench at 0.5 K/ps in LAMMPS, 4 melts to a run, 4 runs (400 atoms): 7,648 to 9,398 s each on 4 vCPUs (AMD EPYC).", "a learned potential's quench of 6 small cells in LAMMPS (81 atoms): 241 s on 4 vCPUs (AMD EPYC).", "r²SCAN-D3 relaxation, 6 runs (78 to 81 atoms): 102 to 432 s each on 16 vCPUs (AMD EPYC, Intel Xeon).", "r²SCAN-D3 single point, 6 runs (78 to 81 atoms): 10 to 18 s each on 16 vCPUs (AMD EPYC, Intel Xeon).", "HSE06 single point, 6 runs (78 to 81 atoms): 29 to 73 s each on 16 vCPUs (AMD EPYC, Intel Xeon)."]}